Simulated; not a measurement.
{"formula": "Ca2V(HPO4)2(PO4)·H2O", "space_group": "C2/c", "property": "Bader charges", "method": {"name": "r²SCAN+U (U = 1 eV on V), with Bader's analysis of the density", "program": "our DFT code", "known_error": "In our tests on over 100 crystals, our DFT code's and VASP's mean charges of an element differed by 0.01 e in the median, and by about 0.3 e at most, in perchlorates, where our DFT code's match a calculation with all the electrons."}, "notes": ["Sites are numbered by element in the order of the structure's list, and are given only where an element's atoms differ by 0.05 e or more.", "A Bader charge is not an oxidation state: in a salt it's usually smaller, and in an alloy it also counts how the atoms share the space.", "Our own script averages the atoms' charges, and gives any maximum of the density on a bond between two like atoms of a non-metal or metalloid to those atoms.", "The remaining notes are on the crystal's structure and ground state.", "In our tests on oxides, the gap in r²SCAN with a U missed measured ones by 0.5 eV on average, and was about as often too wide as too narrow.", "r²SCAN+U can choose the wrong magnetic order, or give one to a crystal that really has none."], "caution": "The crystal's structure or ground state is in some doubt; see the notes after the results.", "values": {"mean_charges_e": {"Ca": 1.67, "V": 2.06, "H": 0.65, "P": 3.88, "O": -1.51}, "charges_of_unlike_sites_e": {"O1": -1.27, "O2": -1.53, "O3": -1.57, "O4": -1.58, "O5": -1.46, "O6": -1.51, "O7": -1.53}, "mean_basin_volumes_Å3": {"Ca": 11.9, "V": 8.0, "H": 1.9, "P": 2.8, "O": 15.1}}, "structure": {"cell": {"a": 7.499, "b": 15.507, "c": 9.109, "beta": 113.15}, "sites": [["Ca", "8f", 0.2277, 0.0089, 0.937], ["V", "4c", 0.25, 0.25, 0], ["H", "8f", 0.0785, 0.1362, 0.2115], ["H", "8f", 0.1156, 0.3052, 0.4521], ["P", "4e", 0, 0.6035, 0.25], ["P", "8f", 0.1714, 0.1515, 0.6507], ["O", "4e", 0, 0.0998, 0.25], ["O", "8f", 0.0396, 0.2238, 0.5524], ["O", "8f", 0.0357, 0.452, 0.6272], ["O", "8f", 0.0874, 0.0606, 0.6194], ["O", "8f", 0.1571, 0.3558, 0.4083], ["O", "8f", 0.1869, 0.3433, 0.8416], ["O", "8f", 0.2524, 0.334, 0.1683]], "relaxed_in": "r²SCAN+U (U = 1 eV on V)", "starting_structure": "a measured one from the Crystallography Open Database"}, "ground_state": {"method": "r²SCAN+U", "program": "our DFT code", "energy_above_hull_meV_per_atom": 6, "magnetic_order": "ferromagnetic", "kind_of_order_is_decided_in_this_method": false}, "notes_on_the_results": {"notes": ["The remaining notes are on the crystal's structure and ground state.", "The magnetic order is undecided, since the lowest states are too close to rank with confidence."]}, "run_times": {"this_property": ["Our DFT code, r²SCAN+U single point with Bader charges (46 atoms, 80 k-points, spin-polarised): 70 s on 16 vCPUs (AMD EPYC)."]}}